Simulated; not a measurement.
{"formula": "GeTe", "space_group": "R3m", "property": "a dopant's or impurity's charge states, levels and formation energy", "of": {"defect": "Mo on Ge's site"}, "series": ["Guests on Ge's site in GeTe (R3m)", "Mo on Ge's site in different crystals"], "results": {"r²SCAN+rVV10": {"method": {"name": "r²SCAN+rVV10 supercell at one k-point, searched from several starting structures in PBEsol, corrected for its size, and set against HSE06's band edges, with the energies of the states that are stable or nearly so from a larger supercell of 100 atoms at four k-points", "program": "VASP 6.6.1 for the supercells and the alignment of the band edges, and our DFT code for the host's permittivities, gap in HSE06 and competing phases, with our own scripts for the search, the relaxations and the size correction", "known_error": "As it's run here, against 33 measured levels of 4d and 5d metals on a site (21 in Si or Ge), this method was 0.18 eV off on average, or 14% of the gap (35% at worst), and mostly too high, where guessing mid-gap is 26% off. Any that it didn't find in the gap (5) count as at its edge. That passed our mark. For impurities of all sorts it missed our pass mark in Ge, since it lacked over a fifth of the levels and it often mistook the change from one guest to another: 29 levels were 24% of the gap off on average, and mostly too high. The tests of the method as it's run here weren't blind: the calculation, and our rules for which values count, were refined after results on those cases had been seen, though nothing was fitted to them. Formation energies were checked only for 8 interstitial 3d metals in Si, and were 0.43 eV (16%) from measured ones on average, and mostly too low.", "formation_energies": "They are VASP's, all lowered by 0.03 eV, which is our DFT code's difference from it on single points at a charge of +1, each with its own elements. That is because VASP's PAW files here are lighter."}, "values": {"host_band_gap_in_HSE06_eV": 0.72, "stable_charges": [1, 0], "further_charges_may_be_stable": true, "transition_levels": [{"charges": "+1/0", "above_valence_band_eV": null, "below_conduction_band_eV": null}], "formation_energy_with_fermi_level_at_valence_band_top_eV": {"+1": 1.52, "0": null}, "formation_energy_with_fermi_level_in_mid_gap_eV": 1.88, "growth_for_these_energies": {"favours_the_defect": "most", "chemical_potentials_from_elements_at_0_K_eV": {"Mo": -0.75, "Ge": 0.0}, "in_equilibrium_with": ["elemental Ge", "solid MoTe₂ from the Materials Project"]}, "unpaired_electrons": {"+1": 3}}, "bader_charges": {"method": "Bader's partition of r²SCAN+rVV10's density in our DFT code, on VASP's structures and spins, in units of e. They are usually much smaller than formal charges.", "by_the_cell's_charge": {"+1": {"guest": 0.9, "atom_that_it_replaces": 0.39, "nearest_neighbours": [{"element": "Te", "count": 6, "mean_charge": -0.44, "in_the_perfect_crystal": -0.39}]}}}, "second_code": {"method": "Our DFT code repeated the stable states in r²SCAN+rVV10 as single points on VASP's structures and spins, with its own PAW files and its own energies of the elements. It then searched each for a lower electronic state, with the spin free and the atoms held. The structures, the band edges, any change in a larger supercell and any hydrogen-like estimate are taken from the first calculation, so those aren't checked.", "formation_energy_from_the_elements_in_mid_gap": {"VASP_eV": 1.16, "dft_eV": 1.14, "difference_as_percent": -2.4}, "search_by_charge": {"+1": "It found no state more than 0.05 eV lower."}}}, "HSE06": {"method": {"name": "HSE06 supercell at one k-point, with the atoms relaxed from where r²SCAN+rVV10 left them after a search in PBEsol, and corrected for its size, with r²SCAN+rVV10's changes of energy in a larger supercell of 100 atoms at four k-points", "program": "Our DFT code, after the semilocal runs in VASP 6.6.1, with our own scripts for the search, the relaxations and the size correction", "known_error": "As it's run here, against 33 measured levels of 4d and 5d metals on a site (21 in Si or Ge), this method was 0.12 eV off on average, or 10% of the gap (32% at worst), and mostly too high, where guessing mid-gap is 26% off. Any that it didn't find in the gap (6) count as at its edge. That passed our mark. For impurities of all sorts it missed our pass mark in Ge, since it lacked over a fifth of the levels and it often mistook the change from one guest to another: 30 levels were 24% of the gap off on average, and mostly too high. The tests of the method as it's run here weren't blind: the calculation, and our rules for which values count, were refined after results on those cases had been seen, though nothing was fitted to them."}, "values": {"host_band_gap_eV": 0.72, "stable_charges": [1, 0], "further_charges_may_be_stable": true, "transition_levels": [{"charges": "+1/0", "above_valence_band_eV": 0.58, "below_conduction_band_eV": 0.14, "doubt": "One of its states may have a widely spread carrier, so it is less sure"}]}}, "DD-RSH-CAM": {"method": {"name": "DD-RSH-CAM supercell at one k-point, with the atoms relaxed from where r²SCAN+rVV10 left them after a search in PBEsol, and corrected for its size, with r²SCAN+rVV10's changes of energy in a larger supercell of 100 atoms at four k-points", "program": "Our DFT code, after the semilocal runs in VASP 6.6.1, with our own scripts for the search, the relaxations and the size correction", "known_error": "As it's run here, against 31 measured levels of 4d and 5d metals on a site (21 in Si or Ge), this method was 0.17 eV off on average, or 13% of the gap (32% at worst), and mostly too high, where guessing mid-gap is 25% off. Any that it didn't find in the gap (6) count as at its edge. That passed our mark. It gave no value for 2 more. For impurities of all sorts it missed our pass mark in Ge, since it lacked over a fifth of the levels and it often mistook the change from one guest to another: 30 levels were 23% of the gap off on average, and mostly too high. The tests of the method as it's run here weren't blind: the calculation, and our rules for which values count, were refined after results on those cases had been seen, though nothing was fitted to them."}, "values": {"host_band_gap_eV": 0.54, "stable_charges": [1, 0], "further_charges_may_be_stable": true, "transition_levels": [{"charges": "+1/0", "above_valence_band_eV": 0.42, "below_conduction_band_eV": 0.12, "doubt": "One of its states may have a widely spread carrier, so it is less sure"}]}}}, "agreement": "The functionals r²SCAN+rVV10, HSE06 and DD-RSH-CAM agree that this defect can turn positive (a donor level), and that it is stable at a charge of +1 and 0. A level counts here however deep it is, and needn't dope the crystal. Further charges may be stable in each. The one level that can be compared is (+1/0): HSE06 and DD-RSH-CAM put it 81% and 78% of the way up their gaps, and differ by 3% of the gap. Levels that aren't settled in r²SCAN+rVV10 are left out of this comparison, and may differ more. These results aren't independent: the hybrids start from r²SCAN+rVV10's structures and spins, or from each other's, and try no other charge, and r²SCAN+rVV10 takes HSE06's band edges.", "formation_energy_from_the_elements_in_mid_gap": {"about": "The guest comes from its element at 0 K, and any atom that it replaces returns to its own, so no compound limits their chemical potentials. The Fermi level is in the middle of HSE06's gap, and each method has its own lowest charge there. The elements have r²SCAN's structures and magnetic orders in each method, but for weak moments and moves worth under 0.05 eV, and any change that r²SCAN found in a larger supercell is added in each. Unless it's noted otherwise, the r²SCAN and rev-vdW-DF2 values are VASP's, shifted by our DFT code's difference from it on single points in r²SCAN. The HSE06 value comes from the same code and supercells as its levels, with no dispersion forces. The rev-vdW-DF2 value comes from single points in VASP on r²SCAN's structures and spins, at each charge within 0.5 eV of the lowest in r²SCAN. HSE06's and rev-vdW-DF2's formation energies haven't been checked against measurements. HSE06's value rests on elemental Mo, and a hybrid is poorly suited to a metal with partly filled d bands.", "r²SCAN+rVV10": {"program": "VASP, shifted towards our DFT code", "charge": 1, "energy_eV": 1.14}, "HSE06": {"program": "our DFT code", "charge": 1, "energy_eV": 0.95, "by_charge_with_fermi_level_at_valence_band_top_eV": {"+1": 0.59, "0": 1.17}}, "rev-vdW-DF2": {"program": "VASP, shifted towards our DFT code", "charge": 1, "energy_eV": 1.89}, "agreement": {"on_the_sign": "they agree", "spread_eV": 0.94, "spread_as_percent_of_the_mean_size": 71}}, "explaining_quantities": {"about": "These are for the first supercell, and the charges that came out stable, except those whose energy is only an estimate. Each functional relaxes from the last one's structure, and stops once it's predicted to gain under 8 meV more (16 in r²SCAN, after its first step), so distances may be a few hundredths of an Å off its own minimum, or still the last one's. One k-point can split bonds that should be equal, by as much as 6% for a soft centre in a narrow gap, and so a splitting of that size doesn't show a real distortion. A guest's move off its site may be false too. Orbitals are Kohn–Sham ones at the supercell's one k-point, which misses the band edges, and count from that functional's own valence-band top with no correction for the cell's charge, so they aren't transition levels. The nearest atoms needn't all be bonded.", "host_band_edges_on_r²SCAN+rVV10's_structure_with_the_mean_potentials_aligned": {"r²SCAN+rVV10": {"valence_band_top_eV": 0.0, "conduction_band_bottom_eV": 0.52}, "HSE06": {"valence_band_top_eV": -0.11, "conduction_band_bottom_eV": 0.61}}, "host_static_permittivity_in_r²SCAN_principal_values": [39.2, 105.8, 105.8], "r²SCAN+rVV10": {"moments_and_shares": "within VASP's atomic spheres", "nearest_atoms_of_the_replaced_atom_Å": {"Te": [2.8, 2.86, 2.86, 3.17, 3.18, 3.23]}, "by_charge": {"+1": {"nearest_atoms_Å": {"Te": [2.82, 2.82, 2.83, 2.92, 2.92, 2.94]}, "guest_off_its_site_Å": 0.3, "largest_move_of_a_host_atom_Å": 0.21, "the_cell's_moment_μB": 3, "moment_on_the_guest_μB": 2.49, "highest_filled_orbital": {"eV": -0.36, "percent_on_the_guest": 17}, "lowest_empty_orbital": {"eV": 0.53, "percent_on_the_guest": 31}}}}, "HSE06": {"moments_and_shares": "Hirshfeld's and Voronoi's, in our DFT code", "nearest_atoms_of_the_replaced_atom_Å": {"Te": [2.8, 2.86, 2.86, 3.18, 3.18, 3.23]}, "by_charge": {"+1": {"nearest_atoms_Å": {"Te": [2.82, 2.82, 2.83, 2.9, 2.9, 2.92]}, "guest_off_its_site_Å": 0.31, "largest_move_of_a_host_atom_Å": 0.22, "the_cell's_moment_μB": 3, "moment_on_the_guest_μB": 2.56, "highest_filled_orbital": {"eV": -0.45, "percent_on_the_guest": 6}, "lowest_empty_orbital": {"eV": 0.81, "percent_on_the_guest": 17}}, "0": {"nearest_atoms_Å": {"Te": [2.85, 2.89, 2.9, 2.92, 2.96, 2.96]}, "guest_off_its_site_Å": 0.27, "largest_move_of_a_host_atom_Å": 0.15, "the_cell's_moment_μB": 4, "moment_on_the_guest_μB": 3.03, "highest_filled_orbital": {"eV": 0.35, "percent_on_the_guest": 25}, "lowest_empty_orbital": {"eV": 0.88, "percent_on_the_guest": 16}}}}, "DD-RSH-CAM": {"moments_and_shares": "Hirshfeld's and Voronoi's, in our DFT code", "nearest_atoms_of_the_replaced_atom_Å": {"Te": [2.81, 2.87, 2.87, 3.17, 3.17, 3.22]}, "by_charge": {"+1": {"nearest_atoms_Å": {"Te": [2.82, 2.82, 2.84, 2.9, 2.91, 2.92]}, "guest_off_its_site_Å": 0.29, "largest_move_of_a_host_atom_Å": 0.21, "the_cell's_moment_μB": 3, "moment_on_the_guest_μB": 2.59, "highest_filled_orbital": {"eV": -0.46, "percent_on_the_guest": 5}, "lowest_empty_orbital": {"eV": 0.6, "percent_on_the_guest": 17}}, "0": {"nearest_atoms_Å": {"Te": [2.86, 2.9, 2.9, 2.92, 2.95, 2.95]}, "guest_off_its_site_Å": 0.25, "largest_move_of_a_host_atom_Å": 0.14, "the_cell's_moment_μB": 4, "moment_on_the_guest_μB": 3.06, "highest_filled_orbital": {"eV": 0.25, "percent_on_the_guest": 24}, "lowest_empty_orbital": {"eV": 0.68, "percent_on_the_guest": 16}}}}}, "structure": {"host": {"relaxed_in": "r²SCAN+rVV10", "relaxed_by": "our DFT code", "cell": {"a": 4.171, "c": 10.808}, "sites": [["Ge", "3a", 0, 0, 0], ["Te", "3a", 0, 0, 0.4678]], "starting_structure": "a calculated one from the Materials Project"}, "defect_in_r²SCAN+rVV10": {"supercell_vectors_Å": [[0.0, 0.0, -10.808], [10.428, 6.021, -3.603], [0.0, -12.042, -3.603]], "the_16_nearest_atoms_from_the_guest_by_charge_Å": {"+1": [["Te", 0.04, 2.31, 1.63], ["Te", 2.02, -1.12, 1.62], ["Te", -1.96, -1.13, 1.7], ["Te", 0.01, -2.32, -1.77], ["Te", -2.01, 1.17, -1.76], ["Te", 2.02, 1.16, -1.8], ["Ge", -0.03, 2.4, -3.33], ["Ge", 2.06, -1.22, -3.33], ["Ge", -2.11, -1.22, -3.35], ["Ge", -2.1, 3.59, 0.28], ["Ge", 2.08, 3.6, 0.26], ["Ge", 4.16, 0.0, 0.26], ["Ge", 2.06, -3.62, 0.28], ["Ge", -4.18, -0.01, 0.28], ["Ge", -2.09, -3.62, 0.28], ["Ge", 2.07, 1.2, 3.91]]}}}, "notes": {"on all the methods": ["Charges from +4 to 0 were calculated, in a supercell of 50 atoms whose images lie 10.8 Å apart. There, at one mean-value k-point, away from Γ, VASP relaxed 32 defect structures with PBEsol, and then, with r²SCAN+rVV10, the best at each charge that the defect held. A relaxation stops, often at its first step in the second functional, once it is predicted to gain under 4 meV more in the first or 8 meV in the second (16 after its first step), and that gain is counted. One that runs out of steps may have up to 50 meV left. The size correction (after Kumagai and Oba) uses a static permittivity of 39 to 106 by axis. Of the structures in PBEsol, 8 began from random distortions, at charges of +1 and 0. Where PBEsol left other forms near the best there, the lowest few were relaxed in r²SCAN+rVV10 too. That stage found no clearly lower state that is counted.", "Only the nearest neighbours are listed, so longer bonds may be left out.", "Every value leaves out spin–orbit coupling, which in r²SCAN+rVV10 narrows the host's gap by 0.10 eV (20%).", "The host was relaxed with its symmetry kept. On a coarser k-mesh that both codes took, VASP's gap with the supercell's PAW files differs from our DFT code's in HSE06 by −0.020 eV (−2.7%), and in DD-RSH-CAM by +0.030 eV (+5.5%).", "DD-RSH-CAM's share of exact exchange comes from the electronic permittivity in r²SCAN, and wasn't made self-consistent. Fitted to the screening in the random-phase approximation on r²SCAN's bands, its inverse range is 1.21 Å⁻¹.", "The search can still miss a lower structure. In 91 settled defects of a random sample, twelve further random starting structures at each charge that they held lowered the least energy at some Fermi level by over 0.1 eV in 11, in r²SCAN's first supercell. The median of those falls was 0.4 eV (17% of the gap), and the largest 1.9 eV. Counting unstable charges too, 27 of 424 states fell by over 0.1 eV. This record's values include no such further random structures.", "To scale any error here, 0.1 eV is 14% of this crystal's gap in HSE06. The tests and other runs of ours that the methods' notes cite mostly used earlier builds of the programs."], "on r²SCAN+rVV10": ["Aligned by the mean electrostatic potential, HSE06's valence-band top lies 0.11 eV below r²SCAN+rVV10's, and its conduction-band bottom 0.09 eV above r²SCAN+rVV10's, whose gap is 0.52 eV with the supercell's settings. Unless it is said below, a deep level stays put while those edges move, so its depth changes by that edge's shift.", "With r²SCAN+rVV10, VASP also relaxed the states that are stable or nearly so in a larger supercell, of 100 atoms whose images lie 14.0 Å apart, and corrected them likewise. That changed their energies by −0.18 eV at +1 and −0.19 eV at 0. In that cell they and the perfect crystal were last relaxed with four k-points in place of one, which by itself changed their energies by up to 0.13 eV. One k-point had distorted the perfect crystal there, by 0.06 Å (root mean square), which the four undid. The first supercell keeps such a distortion, of 0.04 Å in r²SCAN+rVV10, so its structures are less sure. The results include those changes, while the structures are the first cell's. Any other charge takes the change of the nearest one that was repeated. Counting from the valence-band top, the first cell alone gave (+1/0) not settled. A still larger cell might move the formation energy by up to as much again, either way.", "The level (+1/0) isn't given: a further electron may well be held like the one before it, but this method can't show how deeply. It isn't known whether the defect can turn negative.", "At a charge of +1, with three unpaired electrons and 85% of the atoms' spin on one Mo, it has 6 Te at 2.82 to 2.94 Å, where Ge had 6 Te at 2.81 to 3.23 Å, and lies 0.3 Å off the site.", "Where Mo has a partly filled d or f shell, its levels are less sure, since r²SCAN misplaces such a shell.", "These further numbers aren't settled. By r²SCAN+rVV10's own states, at +4, +3, +2, +1 and 0, (+1/0) lies 0.06 eV inside the conduction band.", "These numbers aren't settled, and are only for information. With the Fermi level at the valence-band top, the formation energy came out at 2.24 eV or less at a charge of 0. A bound isn't a run's energy, but that of the next charge with a weakly bound carrier added.", "With the Fermi level at the valence-band top, the formation energy is 2.70 eV at a charge of +4. By these runs that charge is never stable, and in a larger cell the defect may not keep it.", "The chemical potentials rest on energies at 0 K in r²SCAN+rVV10, by our DFT code, of the elements, the host and any competing phases, each relaxed within its symmetry and searched for lower magnetic states in small cells. Those phases were picked from lists of known and predicted crystals by earlier calculations and learned potentials' estimates, so one may have been missed. Unmeasured cells that seem to be only the host with a little of the guest weren't counted."], "on HSE06": ["Our DFT code then relaxed the perfect cell and three of the defect's structures in HSE06, on the same lattice but without dispersion forces. The perfect cell's atoms moved by up to 0.01 Å, which gained 0.01 eV, and the defect's structures were given the same moves beforehand. The valence-band top and the gap of 0.72 eV are HSE06's by our DFT code for the crystal's own cell, whose atoms were relaxed likewise, but on a k-mesh and with its symmetry kept. That hardly changed the gap.", "A carrier is widely spread in the hybrid. Such an electron's level is less sure, and for interstitial 3d metals in Si has come out too shallow.", "At each structure's end our DFT code searched for a lower electronic state, with the net spin free. The atoms were held in that search, so it can miss a state that is lower only once they have moved. At a charge of +4 it found a state 0.30 eV lower, with a net moment of 0.0 μB, which isn't counted, since a carrier is in a band or a wide orbital there, which gains too much by exchange with itself in so small a cell. At a charge of 0 the state that counts is that search's, with four unpaired electrons, and lies 0.24 eV below the state with two unpaired electrons from which the search began, which is part of its gain on relaxing.", "With r²SCAN+rVV10, VASP also relaxed the states that are stable or nearly so in a larger supercell, of 100 atoms whose images lie 14.0 Å apart, and corrected them likewise. That changed their energies by −0.18 eV at +1 and −0.19 eV at 0. In that cell they and the perfect crystal were last relaxed with four k-points in place of one, which by itself changed their energies by up to 0.13 eV. One k-point had distorted the perfect crystal there, by 0.06 Å (root mean square), which the four undid. The first supercell keeps such a distortion, of 0.04 Å in r²SCAN+rVV10, so its structures are less sure. HSE06 wasn't run in that cell, and its energies at those charges are given the same changes. Any other charge takes the change of the nearest one that was repeated.", "As the Fermi level rises through the gap, the defect's charge goes from +1 to 0. (+1/0) lies 0.58 eV above the valence-band top and 0.14 eV below the conduction-band bottom. No negative state was found to be stable in the gap.", "Counting from the valence-band top, the study from r²SCAN+rVV10's energies, in the same gap, has (+1/0) not settled.", "At a charge of +1, with three unpaired electrons and 84% of the atoms' spin on one Mo, it has 6 Te at 2.82 to 2.92 Å, where Ge had 6 Te at 2.81 to 3.24 Å, and lies 0.3 Å off the site. At a charge of 0, with four unpaired electrons and 76% of the atoms' spin on one Mo, it has 6 Te at 2.85 to 2.96 Å, where Ge had 6 Te at 2.81 to 3.24 Å, and lies 0.3 Å off the site.", "The defect's own relaxation in HSE06 gained 0.02 eV at +4, 0.01 eV at +1 and 0.25 eV at 0. At a charge of 0 a carrier has a wide orbital, which in so small a cell gains up to 0.10 eV too much by exchange with itself, so it may be bound that much less.", "Where Mo has a partly filled d or f shell, its levels are less sure, since its starting structures and spins come from semilocal functionals, and a hybrid too can misplace such a shell. No run was made at a negative charge, since the search stops where PBEsol shows no level of the defect's own for more electrons, so such a state isn't ruled out."], "on DD-RSH-CAM": ["Our DFT code then relaxed the perfect cell and three of the defect's structures in DD-RSH-CAM, on the same lattice but without dispersion forces. The perfect cell's atoms moved by up to 0.01 Å, which gained 0.01 eV, and the defect's structures were given the same moves beforehand. The valence-band top and the gap of 0.54 eV are DD-RSH-CAM's by our DFT code for the crystal's own cell, whose atoms were relaxed likewise, but on a k-mesh and with its symmetry kept. That narrowed the gap by 0.01 eV. DD-RSH-CAM's share of exact exchange falls from 100% at short range to 3% at long range, which is the inverse of the crystal's electronic permittivity, and is half way between at 0.4 Å.", "A carrier is widely spread in the hybrid. Such an electron's level is less sure, and for interstitial 3d metals in Si has come out too shallow.", "At each structure's end our DFT code searched for a lower electronic state, with the net spin free. The atoms were held in that search, so it can miss a state that is lower only once they have moved. At a charge of +4 it found a state 0.37 eV lower, with a net moment of 0.0 μB, which isn't counted, since a carrier is in a band or a wide orbital there, which gains too much by exchange with itself in so small a cell. At a charge of 0 the state that counts is that search's, with four unpaired electrons, and lies 0.31 eV below the state with two unpaired electrons from which the search began, which is part of its gain on relaxing.", "With r²SCAN+rVV10, VASP also relaxed the states that are stable or nearly so in a larger supercell, of 100 atoms whose images lie 14.0 Å apart, and corrected them likewise. That changed their energies by −0.18 eV at +1 and −0.19 eV at 0. In that cell they and the perfect crystal were last relaxed with four k-points in place of one, which by itself changed their energies by up to 0.13 eV. One k-point had distorted the perfect crystal there, by 0.06 Å (root mean square), which the four undid. The first supercell keeps such a distortion, of 0.04 Å in r²SCAN+rVV10, so its structures are less sure. DD-RSH-CAM wasn't run in that cell, and its energies at those charges are given the same changes. Any other charge takes the change of the nearest one that was repeated.", "As the Fermi level rises through the gap, the defect's charge goes from +1 to 0. (+1/0) lies 0.42 eV above the valence-band top and 0.12 eV below the conduction-band bottom. No negative state was found to be stable in the gap.", "Counting from the valence-band top, the study from r²SCAN+rVV10's energies, in HSE06's gap of 0.7 eV, has (+1/0) not settled.", "At a charge of +1, with three unpaired electrons and 86% of the atoms' spin on one Mo, it has 6 Te at 2.82 to 2.92 Å, where Ge had 6 Te at 2.82 to 3.22 Å, and lies 0.3 Å off the site. At a charge of 0, with four unpaired electrons and 76% of the atoms' spin on one Mo, it has 6 Te at 2.86 to 2.95 Å, where Ge had 6 Te at 2.82 to 3.22 Å, and lies 0.3 Å off the site.", "The defect's own relaxation in DD-RSH-CAM gained 0.01 eV at +4, 0.01 eV at +1 and 0.32 eV at 0. At a charge of 0 a carrier has a wide orbital, which in so small a cell gains up to 0.05 eV too much by exchange with itself, so it may be bound that much less.", "Where Mo has a partly filled d or f shell, its levels are less sure, since its starting structures and spins come from semilocal functionals, and a hybrid too can misplace such a shell. No run was made at a negative charge, since the search stops where PBEsol shows no level of the defect's own for more electrons, so such a state isn't ruled out."]}, "run_times": ["HSE06 single point, with a search for lower states, in our DFT code (50 atoms): 167 s on 8 vCPUs (AMD EPYC).", "HSE06 relaxation, with a search for lower states, in our DFT code (50 atoms): 144 s on 8 vCPUs (AMD EPYC).", "HSE06 band edges of the host in our DFT code (2 atoms): 6 s on 16 vCPUs (AMD EPYC).", "HSE06 relaxation of the host's own cell in our DFT code (2 atoms): 12 s on 8 vCPUs (AMD EPYC).", "HSE06 band edges of the host in our DFT code (2 atoms): 37 s on 8 vCPUs (Intel Xeon).", "HSE06 relaxation, with a search for lower states, in our DFT code, 3 runs (50 atoms): 19 to 31 s each on one H200.", "DD-RSH-CAM single point, with a search for lower states, in our DFT code (50 atoms): 220 s on 8 vCPUs (AMD EPYC).", "DD-RSH-CAM relaxation, with a search for lower states, in our DFT code (50 atoms): 124 s on 8 vCPUs (AMD EPYC).", "DD-RSH-CAM band edges of the host in our DFT code (2 atoms): 9 s on 16 vCPUs (AMD EPYC).", "DD-RSH-CAM relaxation of the host's own cell in our DFT code (2 atoms): 9 s on 8 vCPUs (AMD EPYC).", "DD-RSH-CAM band edges of the host in our DFT code (2 atoms): 42 s on 8 vCPUs (Intel Xeon).", "DD-RSH-CAM relaxation, with a search for lower states, in our DFT code, 3 runs (50 atoms): 38 to 40 s each on one H200.", "HSE06 single point of a reference in our DFT code, 2 runs (1 to 2 atoms): 11 to 16 s each on 8 vCPUs (AMD EPYC).", "r²SCAN+rVV10 single point, with a search for lower states, in our DFT code, 2 runs (50 atoms): 44 to 64 s each on 8 vCPUs (AMD EPYC).", "r²SCAN+rVV10 single point of a reference in our DFT code, 2 runs (1 to 2 atoms): 3 to 4 s each on 8 vCPUs (AMD EPYC)."]}